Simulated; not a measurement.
{"material": "amorphous B₀.₈Hf₀.₂O₁.₆ on GaN", "family": "amorphous insulators on GaN and silicon carbide", "design": {"channel": "GaN", "host": "B", "guest": "Hf", "share": 0.2, "nitrogen": 0}, "what": "one periodic stack of amorphous B₀.₈Hf₀.₂O₁.₆ and GaN(0001), with two interfaces", "formula": "Ga120Hf10B40H18N120O89", "method": "Quenched from the melt with the learned potential PET-MAD, and partly relaxed in r²SCAN with the channel's inner planes held. The barriers use this stack's line-up, HSE06 edges for the channel, and dielectric-dependent PBE0 edges for the vibrating glass. The channel is two mirrored halves, whose backs are capped with hydrogen and face each other across a gap.", "check_against_measurements": {"summary": "Barriers for holes were compared with 18 photoemission values from three groups, mostly of simple oxides on GaN. A change of insulator within one group's values was 0.63 eV off, against 1.03 eV for predicting no change, but among the metal oxides alone it was hardly better than predicting no change. Barriers for electrons failed the same check (1.6 eV off, no better than no change), and oxynitrides, the interface's own dipole and the other properties are unchecked.", "properties": {"barrier for holes": {"bar": "missed, with an error in a change of 0.63 eV, where 0.5 was allowed and predicting no change gives 1.03", "least_change_taken_as_resolved": "0.65 eV"}}, "failed": {"barrier for electrons": "an error in a change of 1.63 eV, against a bar of 0.50 and 1.60 for predicting no change"}}, "known_limit": "Against 12 measured cases on GaN and SiC, ten of this method's conduction edges were within about 0.8 eV, as often high as low. MgO's was about 3 eV too low, and that of an oxide of Al and Ti 1.5 eV too high. So a change in the barrier for electrons between insulators was no better than predicting none.", "caveats": ["By our own rule, a cell is partly crystallised if its cations' strongest Bragg peak is over half a perfect crystal's. Glassy ones have 0.15 to 0.4 of it, and some lie between.", "The hybrid's gaps of these glasses can miss those of real films by about 2 eV either way. Silica's is 9.9 eV against a measured 8.9 (Afanas'ev and Stesmans, 2000), and MgO's barriers on GaN are 2.3 eV for holes and 0.1 for electrons, against a measured 1.2 and 2.8 (Supardan and colleagues, 2019)."], "quench_ps": 13.8, "partly_crystallised": false, "strongest_bragg_peak_of_the_cations": 0.148, "barriers_ev": {"electrons": 4.104, "holes": 1.778}, "r2scan_gap_at_one_k_point_ev": 2.095, "largest_force_left_ev_angstrom": 0.26, "structure_from_learned_potential": {"lattice_angstrom": [[9.567, 5.524, 0.0], [-9.567, 5.524, 0.0], [0.0, 0.0, 47.454]], "sites_fractional": [["Ga", 0.9974, 0.4969, 0.5916], ["Ga", 0.171, 0.8364, 0.5916], ["Ga", 0.993, 0.9918, 0.5901], ["Ga", 0.1648, 0.3289, 0.5911], ["Ga", 0.3384, 0.6628, 0.5908], ["Ga", 0.3323, 0.1612, 0.5886], ["Ga", 0.5002, 0.4964, 0.5902], ["Ga", 0.6631, 0.8317, 0.5884], ["Ga", 0.5011, 0.9929, 0.5906], ["Ga", 0.6692, 0.3329, 0.5936], ["Ga", 0.8349, 0.6668, 0.5905], ["Ga", 0.8389, 0.1616, 0.5912], ["N", 0.1685, 0.6656, 0.5801], ["N", 0.338, 0.9985, 0.5768], ["N", 0.1621, 0.1607, 0.5784], ["N", 0.3311, 0.4927, 0.577], ["N", 0.496, 0.8272, 0.5753], ["N", 0.5006, 0.3297, 0.5781], ["N", 0.6654, 0.6637, 0.5777], ["N", 0.8324, 0.9954, 0.5757], ["N", 0.6708, 0.1655, 0.5798], ["N", 0.832, 0.4991, 0.5778], ["N", 0.0037, 0.8324, 0.5771], ["N", 0.0015, 0.3323, 0.5778], ["Ga", 0.167, 0.6666, 0.5374], ["Ga", 0.334, 0.9991, 0.5361], ["Ga", 0.1655, 0.1661, 0.5365], ["Ga", 0.3329, 0.4991, 0.5363], ["Ga", 0.4991, 0.8325, 0.5354], ["Ga", 0.501, 0.3333, 0.5366], ["Ga", 0.6666, 0.6663, 0.5364], ["Ga", 0.8334, 0.9998, 0.5356], ["Ga", 0.6674, 0.167, 0.5375], ["Ga", 0.8329, 0.4996, 0.5369], ["Ga", 0.0007, 0.8334, 0.5363], ["Ga", 0.0003, 0.3333, 0.5367], ["N", 0.0, 0.5, 0.523], ["N", 0.1667, 0.8333, 0.523], ["N", 0.0, 0.0, 0.523], ["N", 0.1667, 0.3333, 0.523], ["N", 0.3333, 0.6667, 0.523], ["N", 0.3333, 0.1667, 0.523], ["N", 0.5, 0.5, 0.523], ["N", 0.6667, 0.8333, 0.523], ["N", 0.5, 0.0, 0.523], ["N", 0.6667, 0.3333, 0.523], ["N", 0.8333, 0.6667, 0.523], ["N", 0.8333, 0.1667, 0.523], ["Ga", 0.0, 0.5, 0.4818], ["Ga", 0.1667, 0.8333, 0.4818], ["Ga", 0.0, 0.0, 0.4818], ["Ga", 0.1667, 0.3333, 0.4818], ["Ga", 0.3333, 0.6667, 0.4818], ["Ga", 0.3333, 0.1667, 0.4818], ["Ga", 0.5, 0.5, 0.4818], ["Ga", 0.6667, 0.8333, 0.4818], ["Ga", 0.5, 0.0, 0.4818], ["Ga", 0.6667, 0.3333, 0.4818], ["Ga", 0.8333, 0.6667, 0.4818], ["Ga", 0.8333, 0.1667, 0.4818], ["N", 0.1667, 0.6667, 0.4683], ["N", 0.3333, 1.0, 0.4683], ["N", 0.1667, 0.1667, 0.4683], ["N", 0.3333, 0.5, 0.4683], ["N", 0.5, 0.8333, 0.4683], ["N", 0.5, 0.3333, 0.4683], ["N", 0.6667, 0.6667, 0.4683], ["N", 0.8333, 1.0, 0.4683], ["N", 0.6667, 0.1667, 0.4683], ["N", 0.8333, 0.5, 0.4683], ["N", 0.0, 0.8333, 0.4683], ["N", 1.0, 0.3333, 0.4683], ["Ga", 0.1667, 0.6667, 0.4271], ["Ga", 0.3333, 1.0, 0.4271], ["Ga", 0.1667, 0.1667, 0.4271], ["Ga", 0.3333, 0.5, 0.4271], ["Ga", 0.5, 0.8333, 0.4271], ["Ga", 0.5, 0.3333, 0.4271], ["Ga", 0.6667, 0.6667, 0.4271], ["Ga", 0.8333, 1.0, 0.4271], ["Ga", 0.6667, 0.1667, 0.4271], ["Ga", 0.8333, 0.5, 0.4271], ["Ga", 0.0, 0.8333, 0.4271], ["Ga", 1.0, 0.3333, 0.4271], ["N", 0.0, 0.5, 0.4136], ["N", 0.1667, 0.8333, 0.4136], ["N", 0.0, 0.0, 0.4136], ["N", 0.1667, 0.3333, 0.4136], ["N", 0.3333, 0.6667, 0.4136], ["N", 0.3333, 0.1667, 0.4136], ["N", 0.5, 0.5, 0.4136], ["N", 0.6667, 0.8333, 0.4136], ["N", 0.5, 0.0, 0.4136], ["N", 0.6667, 0.3333, 0.4136], ["N", 0.8333, 0.6667, 0.4136], ["N", 0.8333, 0.1667, 0.4136], ["Ga", 0.0, 0.5, 0.3723], ["Ga", 0.1667, 0.8333, 0.3723], ["Ga", 0.0, 0.0, 0.3723], ["Ga", 0.1667, 0.3333, 0.3723], ["Ga", 0.3333, 0.6667, 0.3723], ["Ga", 0.3333, 0.1667, 0.3723], ["Ga", 0.5, 0.5, 0.3723], ["Ga", 0.6667, 0.8333, 0.3723], ["Ga", 0.5, 0.0, 0.3723], ["Ga", 0.6667, 0.3333, 0.3723], ["Ga", 0.8333, 0.6667, 0.3723], ["Ga", 0.8333, 0.1667, 0.3723], ["N", 0.1667, 0.6667, 0.3588], ["N", 0.3333, 1.0, 0.3588], ["N", 0.1667, 0.1667, 0.3588], ["N", 0.3333, 0.5, 0.3588], ["N", 0.5, 0.8333, 0.3588], ["N", 0.5, 0.3333, 0.3588], ["N", 0.6667, 0.6667, 0.3588], ["N", 0.8333, 1.0, 0.3588], ["N", 0.6667, 0.1667, 0.3588], ["N", 0.8333, 0.5, 0.3588], ["N", 0.0, 0.8333, 0.3588], ["N", 1.0, 0.3333, 0.3588], ["H", 0.3333, 1.0, 0.3374], ["H", 0.1667, 0.1667, 0.3374], ["H", 0.3333, 0.5, 0.3374], ["H", 0.5, 0.8333, 0.3374], ["H", 0.6667, 0.6667, 0.3374], ["H", 0.6667, 0.1667, 0.3374], ["H", 0.8333, 0.5, 0.3374], ["H", 0.0, 0.8333, 0.3374], ["H", 1.0, 0.3333, 0.3374], ["Ga", 0.9946, 0.4943, 0.0002], ["Ga", 0.1595, 0.8263, 0.999], ["Ga", 0.9958, 0.9991, 0.9983], ["Ga", 0.1625, 0.3312, 0.9987], ["Ga", 0.3304, 0.6621, 0.0039], ["Ga", 0.3342, 0.1684, 0.9994], ["Ga", 0.4963, 0.4937, 0.0021], ["Ga", 0.6617, 0.8336, 0.0021], ["Ga", 0.4977, 0.9974, 0.0061], ["Ga", 0.6656, 0.3266, 0.9951], ["Ga", 0.827, 0.6621, 0.998], ["Ga", 0.8357, 0.167, 0.0034], ["N", 0.1618, 0.6624, 0.0133], ["N", 0.3282, 0.9968, 0.0119], ["N", 0.1655, 0.165, 0.0125], ["N", 0.3291, 0.4938, 0.0148], ["N", 0.4934, 0.8311, 0.0163], ["N", 0.5041, 0.3296, 0.0132], ["N", 0.6614, 0.665, 0.0133], ["N", 0.8302, 0.9972, 0.0143], ["N", 0.6649, 0.1638, 0.0139], ["N", 0.8269, 0.4941, 0.0124], ["N", 0.995, 0.8311, 0.012], ["N", 0.0018, 0.3335, 0.0152], ["Ga", 0.1651, 0.6658, 0.0547], ["Ga", 0.331, 0.9997, 0.0548], ["Ga", 0.1662, 0.1669, 0.0539], ["Ga", 0.3323, 0.4979, 0.0553], ["Ga", 0.4997, 0.8326, 0.0567], ["Ga", 0.5018, 0.3326, 0.0542], ["Ga", 0.6666, 0.6661, 0.0546], ["Ga", 0.8337, 0.9996, 0.0551], ["Ga", 0.6677, 0.1686, 0.0553], ["Ga", 0.8316, 0.4987, 0.0536], ["Ga", 0.9984, 0.8329, 0.0537], ["Ga", 0.0018, 0.3345, 0.0554], ["N", 0.0, 0.5, 0.0682], ["N", 0.1667, 0.8333, 0.0682], ["N", 0.0, 0.0, 0.0682], ["N", 0.1667, 0.3333, 0.0682], ["N", 0.3333, 0.6667, 0.0682], ["N", 0.3333, 0.1667, 0.0682], ["N", 0.5, 0.5, 0.0682], ["N", 0.6667, 0.8333, 0.0682], ["N", 0.5, 0.0, 0.0682], ["N", 0.6667, 0.3333, 0.0682], ["N", 0.8333, 0.6667, 0.0682], ["N", 0.8333, 0.1667, 0.0682], ["Ga", 0.0, 0.5, 0.1095], ["Ga", 0.1667, 0.8333, 0.1095], ["Ga", 0.0, 0.0, 0.1095], ["Ga", 0.1667, 0.3333, 0.1095], ["Ga", 0.3333, 0.6667, 0.1095], ["Ga", 0.3333, 0.1667, 0.1095], ["Ga", 0.5, 0.5, 0.1095], ["Ga", 0.6667, 0.8333, 0.1095], ["Ga", 0.5, 0.0, 0.1095], ["Ga", 0.6667, 0.3333, 0.1095], ["Ga", 0.8333, 0.6667, 0.1095], ["Ga", 0.8333, 0.1667, 0.1095], ["N", 0.1667, 0.6667, 0.123], ["N", 0.3333, 1.0, 0.123], ["N", 0.1667, 0.1667, 0.123], ["N", 0.3333, 0.5, 0.123], ["N", 0.5, 0.8333, 0.123], ["N", 0.5, 0.3333, 0.123], ["N", 0.6667, 0.6667, 0.123], ["N", 0.8333, 1.0, 0.123], ["N", 0.6667, 0.1667, 0.123], ["N", 0.8333, 0.5, 0.123], ["N", 0.0, 0.8333, 0.123], ["N", 1.0, 0.3333, 0.123], ["Ga", 0.1667, 0.6667, 0.1642], ["Ga", 0.3333, 1.0, 0.1642], ["Ga", 0.1667, 0.1667, 0.1642], ["Ga", 0.3333, 0.5, 0.1642], ["Ga", 0.5, 0.8333, 0.1642], ["Ga", 0.5, 0.3333, 0.1642], ["Ga", 0.6667, 0.6667, 0.1642], ["Ga", 0.8333, 1.0, 0.1642], ["Ga", 0.6667, 0.1667, 0.1642], ["Ga", 0.8333, 0.5, 0.1642], ["Ga", 0.0, 0.8333, 0.1642], ["Ga", 1.0, 0.3333, 0.1642], ["N", 0.0, 0.5, 0.1777], ["N", 0.1667, 0.8333, 0.1777], ["N", 0.0, 0.0, 0.1777], ["N", 0.1667, 0.3333, 0.1777], ["N", 0.3333, 0.6667, 0.1777], ["N", 0.3333, 0.1667, 0.1777], ["N", 0.5, 0.5, 0.1777], ["N", 0.6667, 0.8333, 0.1777], ["N", 0.5, 0.0, 0.1777], ["N", 0.6667, 0.3333, 0.1777], ["N", 0.8333, 0.6667, 0.1777], ["N", 0.8333, 0.1667, 0.1777], ["Ga", 0.0, 0.5, 0.2189], ["Ga", 0.1667, 0.8333, 0.2189], ["Ga", 0.0, 0.0, 0.2189], ["Ga", 0.1667, 0.3333, 0.2189], ["Ga", 0.3333, 0.6667, 0.2189], ["Ga", 0.3333, 0.1667, 0.2189], ["Ga", 0.5, 0.5, 0.2189], ["Ga", 0.6667, 0.8333, 0.2189], ["Ga", 0.5, 0.0, 0.2189], ["Ga", 0.6667, 0.3333, 0.2189], ["Ga", 0.8333, 0.6667, 0.2189], ["Ga", 0.8333, 0.1667, 0.2189], ["N", 0.1667, 0.6667, 0.2324], ["N", 0.3333, 1.0, 0.2324], ["N", 0.1667, 0.1667, 0.2324], ["N", 0.3333, 0.5, 0.2324], ["N", 0.5, 0.8333, 0.2324], ["N", 0.5, 0.3333, 0.2324], ["N", 0.6667, 0.6667, 0.2324], ["N", 0.8333, 1.0, 0.2324], ["N", 0.6667, 0.1667, 0.2324], ["N", 0.8333, 0.5, 0.2324], ["N", 0.0, 0.8333, 0.2324], ["N", 1.0, 0.3333, 0.2324], ["H", 0.3333, 1.0, 0.2539], ["H", 0.1667, 0.1667, 0.2539], ["H", 0.3333, 0.5, 0.2539], ["H", 0.5, 0.8333, 0.2539], ["H", 0.6667, 0.6667, 0.2539], ["H", 0.6667, 0.1667, 0.2539], ["H", 0.8333, 0.5, 0.2539], ["H", 0.0, 0.8333, 0.2539], ["H", 1.0, 0.3333, 0.2539], ["B", 0.3928, 0.3075, 0.8953], ["O", 0.4204, 0.7539, 0.8032], ["O", 0.7407, 0.0218, 0.9176], ["O", 0.6358, 0.544, 0.822], ["Hf", 0.2425, 0.1833, 0.7223], ["B", 0.6965, 0.8931, 0.6764], ["O", 0.2637, 0.7677, 0.9235], ["O", 0.0353, 0.9082, 0.7332], ["B", 0.5421, 0.856, 0.7914], ["O", 0.3697, 0.663, 0.9657], ["B", 0.7945, 0.9213, 0.7862], ["O", 0.4304, 0.5637, 0.8255], ["B", 0.2833, 0.0134, 0.8348], ["O", 0.687, 0.5265, 0.918], ["O", 0.028, 0.6937, 0.725], ["O", 0.2606, 0.6294, 0.8389], ["O", 0.8779, 0.605, 0.8227], ["O", 0.4353, 0.3087, 0.6959], ["O", 0.3123, 0.0286, 0.6691], ["O", 0.9339, 0.7469, 0.8753], ["B", 0.8956, 0.8173, 0.6436], ["Hf", 0.9362, 0.1254, 0.9332], ["B", 0.1763, 0.6491, 0.7635], ["B", 0.9507, 0.88, 0.8766], ["O", 0.9529, 0.2951, 0.7114], ["O", 0.6891, 0.784, 0.6912], ["O", 0.7141, 0.1525, 0.7019], ["O", 0.287, 0.1961, 0.8828], ["O", 0.0769, 0.1704, 0.9034], ["O", 0.5895, 0.1999, 0.7689], ["O", 0.2005, 0.8731, 0.831], ["O", 0.3546, 0.1961, 0.9608], ["O", 0.1784, 0.1809, 0.6818], ["O", 0.8473, 0.9083, 0.8733], ["O", 0.8253, 0.7121, 0.7168], ["B", 0.2684, 0.0033, 0.6417], ["O", 0.1622, 0.5353, 0.7504], ["O", 0.1583, 0.3513, 0.9596], ["B", 0.3727, 0.9073, 0.9186], ["O", 0.7754, 0.771, 0.9264], ["Hf", 0.9681, 0.2116, 0.816], ["O", 0.5409, 0.9728, 0.7819], ["O", 0.5765, 0.892, 0.6685], ["O", 0.1225, 0.6446, 0.7892], ["O", 0.6569, 0.3611, 0.6309], ["O", 0.8904, 0.1454, 0.6274], ["B", 0.1462, 0.1177, 0.8895], ["O", 0.8258, 0.0052, 0.669], ["O", 0.6985, 0.3672, 0.8218], ["O", 0.2652, 0.3563, 0.7339], ["O", 0.4091, 0.3395, 0.8223], ["B", 0.6135, 0.5192, 0.8943], ["O", 0.7102, 0.1683, 0.8072], ["O", 0.326, 0.4749, 0.6651], ["O", 0.6135, 0.625, 0.8811], ["O", 0.4998, 0.693, 0.9275], ["O", 0.229, 0.8445, 0.7007], ["B", 0.0198, 0.7093, 0.8886], ["O", 0.9025, 0.813, 0.6721], ["O", 0.2451, 0.7737, 0.7479], ["O", 0.6568, 0.8661, 0.6257], ["O", 0.5846, 0.1795, 0.6644], ["B", 0.4515, 0.0589, 0.8755], ["O", 0.6084, 0.3209, 0.7274], ["O", 0.866, 0.0112, 0.8072], ["O", 0.4734, 0.4838, 0.6299], ["Hf", 0.3363, 0.2826, 0.6587], ["O", 0.4992, 0.8038, 0.8772], ["B", 0.1386, 0.7583, 0.9354], ["B", 0.3983, 0.3224, 0.9506], ["B", 0.5917, 0.1149, 0.6883], ["O", 0.3735, 0.6392, 0.6283], ["B", 0.9607, 0.7666, 0.7252], ["O", 0.6176, 0.8497, 0.9657], ["O", 0.9759, 0.4678, 0.9619], ["O", 0.9381, 0.9548, 0.6308], ["B", 0.5045, 0.747, 0.9534], ["Hf", 0.0809, 0.3378, 0.743], ["O", 0.0544, 0.1184, 0.7442], ["B", 0.8039, 0.7673, 0.693], ["Hf", 0.2984, 0.6929, 0.8801], ["O", 0.411, 0.0709, 0.8492], ["O", 0.9888, 0.2822, 0.7794], ["O", 0.1606, 0.2595, 0.8262], ["O", 0.2407, 0.099, 0.8234], ["Hf", 0.0793, 0.6719, 0.8272], ["O", 0.3796, 0.1543, 0.7443], ["O", 0.182, 0.3215, 0.6312], ["Hf", 0.6706, 0.8139, 0.8963], ["B", 0.3405, 0.9592, 0.6903], ["B", 0.9664, 0.4102, 0.6527], ["O", 0.9528, 0.4621, 0.6284], ["O", 0.5711, 0.1505, 0.889], ["B", 0.5677, 0.9003, 0.6395], ["B", 0.9101, 0.341, 0.9505], ["B", 0.8763, 0.0361, 0.6422], ["O", 0.1873, 0.8809, 0.6294], ["O", 0.3119, 0.1357, 0.6282], ["B", 0.1892, 0.4108, 0.6526], ["O", 0.451, 0.4506, 0.9639], ["B", 0.4928, 0.482, 0.8235], ["B", 0.5737, 0.3506, 0.702], ["O", 0.9764, 0.0265, 0.9614], ["O", 0.6661, 0.4111, 0.6801], ["B", 0.9781, 0.9776, 0.7479], ["O", 0.245, 0.5196, 0.9001], ["O", 0.4872, 0.9473, 0.6279], ["O", 0.8515, 0.7043, 0.628], ["O", 0.8606, 0.904, 0.7631], ["B", 0.375, 0.6471, 0.8221], ["O", 0.6502, 0.2651, 0.9583], ["O", 0.4706, 0.0151, 0.7011], ["O", 0.8977, 0.336, 0.833], ["O", 0.1435, 0.8054, 0.9612], ["O", 0.8623, 0.2095, 0.9653], ["B", 0.755, 0.6466, 0.9355], ["B", 0.4029, 0.5478, 0.6401], ["O", 0.7855, 0.6187, 0.9616], ["B", 0.5202, 0.2192, 0.7471], ["O", 0.0919, 0.6621, 0.8728], ["B", 0.2715, 0.2365, 0.8245], ["B", 0.7387, 0.5071, 0.8224], ["O", 0.0889, 0.9827, 0.8808], ["B", 0.7703, 0.2973, 0.8212], ["O", 0.0965, 0.4399, 0.6627], ["O", 0.3678, 0.3464, 0.9225], ["O", 0.8536, 0.332, 0.6696], ["Hf", 0.661, 0.1574, 0.9257], ["B", 0.6537, 0.3211, 0.6578], ["Hf", 0.3112, 0.4965, 0.9361], ["B", 0.6104, 0.1132, 0.7858], ["O", 0.5187, 0.3837, 0.884], ["O", 0.4722, 0.9845, 0.9367], ["O", 0.8848, 0.3021, 0.9226], ["O", 0.356, 0.9364, 0.8907], ["O", 0.6522, 0.8357, 0.7872], ["B", 0.8438, 0.2606, 0.6945], ["O", 0.0287, 0.7176, 0.9175], ["B", 0.1741, 0.7725, 0.725]]}, "structure_after_r2scan": {"lattice_angstrom": [[9.567, 5.524, 0.0], [-9.567, 5.524, 0.0], [0.0, 0.0, 47.454]], "sites_fractional": [["Ga", 0.0, 0.4997, 0.5919], ["Ga", 0.1729, 0.8385, 0.5921], ["Ga", 0.9947, 0.9943, 0.5904], ["Ga", 0.1659, 0.3305, 0.5916], ["Ga", 0.3408, 0.6641, 0.5912], ["Ga", 0.3329, 0.1638, 0.5876], ["Ga", 0.5021, 0.4977, 0.5903], ["Ga", 0.6643, 0.834, 0.5894], ["Ga", 0.5024, 0.9951, 0.5904], ["Ga", 0.6709, 0.3352, 0.593], ["Ga", 0.8363, 0.6691, 0.5915], ["Ga", 0.8405, 0.1642, 0.591], ["N", 0.1715, 0.6684, 0.5801], ["N", 0.339, 0.0002, 0.5766], ["N", 0.1622, 0.1629, 0.578], ["N", 0.3325, 0.4939, 0.5771], ["N", 0.498, 0.829, 0.5756], ["N", 0.5023, 0.3316, 0.5777], ["N", 0.6673, 0.6663, 0.5781], ["N", 0.8335, 0.9967, 0.576], ["N", 0.6721, 0.1676, 0.5794], ["N", 0.8349, 0.5025, 0.578], ["N", 0.0054, 0.8346, 0.5775], ["N", 0.0034, 0.3351, 0.5778], ["Ga", 0.1676, 0.6671, 0.5377], ["Ga", 0.334, 0.9991, 0.5361], ["Ga", 0.165, 0.1664, 0.5364], ["Ga", 0.3329, 0.4992, 0.5365], ["Ga", 0.4994, 0.8326, 0.5357], ["Ga", 0.5013, 0.3339, 0.5365], ["Ga", 0.667, 0.6669, 0.5368], ["Ga", 0.8333, 0.9997, 0.5358], ["Ga", 0.6676, 0.1673, 0.5374], ["Ga", 0.8335, 0.5005, 0.537], ["Ga", 0.0009, 0.8335, 0.5366], ["Ga", 0.0008, 0.3339, 0.5368], ["N", 0.0, 0.5, 0.523], ["N", 0.1667, 0.8333, 0.523], ["N", 0.0, 0.0, 0.523], ["N", 0.1667, 0.3333, 0.523], ["N", 0.3333, 0.6667, 0.523], ["N", 0.3333, 0.1667, 0.523], ["N", 0.5, 0.5, 0.523], ["N", 0.6667, 0.8333, 0.523], ["N", 0.5, 0.0, 0.523], ["N", 0.6667, 0.3333, 0.523], ["N", 0.8333, 0.6667, 0.523], ["N", 0.8333, 0.1667, 0.523], ["Ga", 0.0, 0.5, 0.4818], ["Ga", 0.1667, 0.8333, 0.4818], ["Ga", 0.0, 0.0, 0.4818], ["Ga", 0.1667, 0.3333, 0.4818], ["Ga", 0.3333, 0.6667, 0.4818], ["Ga", 0.3333, 0.1667, 0.4818], ["Ga", 0.5, 0.5, 0.4818], ["Ga", 0.6667, 0.8333, 0.4818], ["Ga", 0.5, 0.0, 0.4818], ["Ga", 0.6667, 0.3333, 0.4818], ["Ga", 0.8333, 0.6667, 0.4818], ["Ga", 0.8333, 0.1667, 0.4818], ["N", 0.1667, 0.6667, 0.4683], ["N", 0.3333, 1.0, 0.4683], ["N", 0.1667, 0.1667, 0.4683], ["N", 0.3333, 0.5, 0.4683], ["N", 0.5, 0.8333, 0.4683], ["N", 0.5, 0.3333, 0.4683], ["N", 0.6667, 0.6667, 0.4683], ["N", 0.8333, 1.0, 0.4683], ["N", 0.6667, 0.1667, 0.4683], ["N", 0.8333, 0.5, 0.4683], ["N", 0.0, 0.8333, 0.4683], ["N", 1.0, 0.3333, 0.4683], ["Ga", 0.1667, 0.6667, 0.4271], ["Ga", 0.3333, 1.0, 0.4271], ["Ga", 0.1667, 0.1667, 0.4271], ["Ga", 0.3333, 0.5, 0.4271], ["Ga", 0.5, 0.8333, 0.4271], ["Ga", 0.5, 0.3333, 0.4271], ["Ga", 0.6667, 0.6667, 0.4271], ["Ga", 0.8333, 1.0, 0.4271], ["Ga", 0.6667, 0.1667, 0.4271], ["Ga", 0.8333, 0.5, 0.4271], ["Ga", 0.0, 0.8333, 0.4271], ["Ga", 1.0, 0.3333, 0.4271], ["N", 0.0, 0.5, 0.4136], ["N", 0.1667, 0.8333, 0.4136], ["N", 0.0, 0.0, 0.4136], ["N", 0.1667, 0.3333, 0.4136], ["N", 0.3333, 0.6667, 0.4136], ["N", 0.3333, 0.1667, 0.4136], ["N", 0.5, 0.5, 0.4136], ["N", 0.6667, 0.8333, 0.4136], ["N", 0.5, 0.0, 0.4136], ["N", 0.6667, 0.3333, 0.4136], ["N", 0.8333, 0.6667, 0.4136], ["N", 0.8333, 0.1667, 0.4136], ["Ga", 0.0, 0.5, 0.3723], ["Ga", 0.1667, 0.8333, 0.3723], ["Ga", 0.0, 0.0, 0.3723], ["Ga", 0.1667, 0.3333, 0.3723], ["Ga", 0.3333, 0.6667, 0.3723], ["Ga", 0.3333, 0.1667, 0.3723], ["Ga", 0.5, 0.5, 0.3723], ["Ga", 0.6667, 0.8333, 0.3723], ["Ga", 0.5, 0.0, 0.3723], ["Ga", 0.6667, 0.3333, 0.3723], ["Ga", 0.8333, 0.6667, 0.3723], ["Ga", 0.8333, 0.1667, 0.3723], ["N", 0.1667, 0.6667, 0.3588], ["N", 0.3333, 1.0, 0.3588], ["N", 0.1667, 0.1667, 0.3588], ["N", 0.3333, 0.5, 0.3588], ["N", 0.5, 0.8333, 0.3588], ["N", 0.5, 0.3333, 0.3588], ["N", 0.6667, 0.6667, 0.3588], ["N", 0.8333, 1.0, 0.3588], ["N", 0.6667, 0.1667, 0.3588], ["N", 0.8333, 0.5, 0.3588], ["N", 0.0, 0.8333, 0.3588], ["N", 1.0, 0.3333, 0.3588], ["H", 0.3333, 1.0, 0.3374], ["H", 0.1667, 0.1667, 0.3374], ["H", 0.3333, 0.5, 0.3374], ["H", 0.5, 0.8333, 0.3374], ["H", 0.6667, 0.6667, 0.3374], ["H", 0.6667, 0.1667, 0.3374], ["H", 0.8333, 0.5, 0.3374], ["H", 0.0, 0.8333, 0.3374], ["H", 1.0, 0.3333, 0.3374], ["Ga", 0.9963, 0.4983, 0.001], ["Ga", 0.1612, 0.8299, 0.999], ["Ga", 0.997, 0.0018, 0.9981], ["Ga", 0.1626, 0.3327, 0.9984], ["Ga", 0.3302, 0.6643, 0.0037], ["Ga", 0.3354, 0.1709, 0.9989], ["Ga", 0.4965, 0.4957, 0.002], ["Ga", 0.6616, 0.8355, 0.0016], ["Ga", 0.4985, 0.9991, 0.005], ["Ga", 0.6673, 0.331, 0.9953], ["Ga", 0.828, 0.6642, 0.9981], ["Ga", 0.8359, 0.1704, 0.003], ["N", 0.1632, 0.6663, 0.0137], ["N", 0.3299, 0.0001, 0.012], ["N", 0.1669, 0.1676, 0.0124], ["N", 0.3289, 0.4957, 0.0145], ["N", 0.4936, 0.8329, 0.0162], ["N", 0.5046, 0.332, 0.0133], ["N", 0.6621, 0.6673, 0.0131], ["N", 0.8304, 0.9998, 0.0139], ["N", 0.665, 0.1657, 0.0137], ["N", 0.8283, 0.4971, 0.0129], ["N", 0.9959, 0.8336, 0.012], ["N", 0.003, 0.3357, 0.0152], ["Ga", 0.1654, 0.6664, 0.0548], ["Ga", 0.3316, 0.0002, 0.0545], ["Ga", 0.1665, 0.1673, 0.0537], ["Ga", 0.332, 0.498, 0.0551], ["Ga", 0.4996, 0.833, 0.0564], ["Ga", 0.5017, 0.3328, 0.0542], ["Ga", 0.6666, 0.6665, 0.0544], ["Ga", 0.8336, 1.0, 0.0548], ["Ga", 0.6674, 0.1684, 0.055], ["Ga", 0.8316, 0.499, 0.0538], ["Ga", 0.9985, 0.8333, 0.0536], ["Ga", 0.0019, 0.3346, 0.0553], ["N", 0.0, 0.5, 0.0682], ["N", 0.1667, 0.8333, 0.0682], ["N", 0.0, 0.0, 0.0682], ["N", 0.1667, 0.3333, 0.0682], ["N", 0.3333, 0.6667, 0.0682], ["N", 0.3333, 0.1667, 0.0682], ["N", 0.5, 0.5, 0.0682], ["N", 0.6667, 0.8333, 0.0682], ["N", 0.5, 0.0, 0.0682], ["N", 0.6667, 0.3333, 0.0682], ["N", 0.8333, 0.6667, 0.0682], ["N", 0.8333, 0.1667, 0.0682], ["Ga", 0.0, 0.5, 0.1095], ["Ga", 0.1667, 0.8333, 0.1095], ["Ga", 0.0, 0.0, 0.1095], ["Ga", 0.1667, 0.3333, 0.1095], ["Ga", 0.3333, 0.6667, 0.1095], ["Ga", 0.3333, 0.1667, 0.1095], ["Ga", 0.5, 0.5, 0.1095], ["Ga", 0.6667, 0.8333, 0.1095], ["Ga", 0.5, 0.0, 0.1095], ["Ga", 0.6667, 0.3333, 0.1095], ["Ga", 0.8333, 0.6667, 0.1095], ["Ga", 0.8333, 0.1667, 0.1095], ["N", 0.1667, 0.6667, 0.123], ["N", 0.3333, 1.0, 0.123], ["N", 0.1667, 0.1667, 0.123], ["N", 0.3333, 0.5, 0.123], ["N", 0.5, 0.8333, 0.123], ["N", 0.5, 0.3333, 0.123], ["N", 0.6667, 0.6667, 0.123], ["N", 0.8333, 1.0, 0.123], ["N", 0.6667, 0.1667, 0.123], ["N", 0.8333, 0.5, 0.123], ["N", 0.0, 0.8333, 0.123], ["N", 1.0, 0.3333, 0.123], ["Ga", 0.1667, 0.6667, 0.1642], ["Ga", 0.3333, 1.0, 0.1642], ["Ga", 0.1667, 0.1667, 0.1642], ["Ga", 0.3333, 0.5, 0.1642], ["Ga", 0.5, 0.8333, 0.1642], ["Ga", 0.5, 0.3333, 0.1642], ["Ga", 0.6667, 0.6667, 0.1642], ["Ga", 0.8333, 1.0, 0.1642], ["Ga", 0.6667, 0.1667, 0.1642], ["Ga", 0.8333, 0.5, 0.1642], ["Ga", 0.0, 0.8333, 0.1642], ["Ga", 1.0, 0.3333, 0.1642], ["N", 0.0, 0.5, 0.1777], ["N", 0.1667, 0.8333, 0.1777], ["N", 0.0, 0.0, 0.1777], ["N", 0.1667, 0.3333, 0.1777], ["N", 0.3333, 0.6667, 0.1777], ["N", 0.3333, 0.1667, 0.1777], ["N", 0.5, 0.5, 0.1777], ["N", 0.6667, 0.8333, 0.1777], ["N", 0.5, 0.0, 0.1777], ["N", 0.6667, 0.3333, 0.1777], ["N", 0.8333, 0.6667, 0.1777], ["N", 0.8333, 0.1667, 0.1777], ["Ga", 0.0, 0.5, 0.2189], ["Ga", 0.1667, 0.8333, 0.2189], ["Ga", 0.0, 0.0, 0.2189], ["Ga", 0.1667, 0.3333, 0.2189], ["Ga", 0.3333, 0.6667, 0.2189], ["Ga", 0.3333, 0.1667, 0.2189], ["Ga", 0.5, 0.5, 0.2189], ["Ga", 0.6667, 0.8333, 0.2189], ["Ga", 0.5, 0.0, 0.2189], ["Ga", 0.6667, 0.3333, 0.2189], ["Ga", 0.8333, 0.6667, 0.2189], ["Ga", 0.8333, 0.1667, 0.2189], ["N", 0.1667, 0.6667, 0.2324], ["N", 0.3333, 1.0, 0.2324], ["N", 0.1667, 0.1667, 0.2324], ["N", 0.3333, 0.5, 0.2324], ["N", 0.5, 0.8333, 0.2324], ["N", 0.5, 0.3333, 0.2324], ["N", 0.6667, 0.6667, 0.2324], ["N", 0.8333, 1.0, 0.2324], ["N", 0.6667, 0.1667, 0.2324], ["N", 0.8333, 0.5, 0.2324], ["N", 0.0, 0.8333, 0.2324], ["N", 1.0, 0.3333, 0.2324], ["H", 0.3333, 1.0, 0.2539], ["H", 0.1667, 0.1667, 0.2539], ["H", 0.3333, 0.5, 0.2539], ["H", 0.5, 0.8333, 0.2539], ["H", 0.6667, 0.6667, 0.2539], ["H", 0.6667, 0.1667, 0.2539], ["H", 0.8333, 0.5, 0.2539], ["H", 0.0, 0.8333, 0.2539], ["H", 1.0, 0.3333, 0.2539], ["B", 0.4017, 0.3189, 0.8947], ["O", 0.4524, 0.8201, 0.8071], ["O", 0.7585, 0.0386, 0.9193], ["O", 0.6715, 0.6087, 0.8205], ["Hf", 0.2656, 0.2161, 0.7249], ["B", 0.7075, 0.9142, 0.6772], ["O", 0.2769, 0.7911, 0.9225], ["O", 0.0552, 0.9569, 0.7383], ["B", 0.5764, 0.9256, 0.7969], ["O", 0.3623, 0.6623, 0.9653], ["B", 0.8308, 0.991, 0.7923], ["O", 0.4615, 0.6174, 0.8231], ["B", 0.3155, 0.0581, 0.834], ["O", 0.6935, 0.5357, 0.9177], ["O", 0.0507, 0.7455, 0.7301], ["O", 0.2848, 0.6675, 0.8388], ["O", 0.9149, 0.6732, 0.8195], ["O", 0.45, 0.3187, 0.6961], ["O", 0.3357, 0.0548, 0.6667], ["O", 0.9363, 0.7606, 0.8766], ["B", 0.9001, 0.8272, 0.6444], ["Hf", 0.9574, 0.1474, 0.9339], ["B", 0.2109, 0.6948, 0.7627], ["B", 0.9547, 0.8939, 0.8762], ["O", 0.9662, 0.3262, 0.7145], ["O", 0.6991, 0.8058, 0.6922], ["O", 0.73, 0.1754, 0.7032], ["O", 0.2975, 0.2067, 0.8821], ["O", 0.0899, 0.1835, 0.9029], ["O", 0.6294, 0.2668, 0.7715], ["O", 0.2283, 0.9186, 0.8292], ["O", 0.3565, 0.2014, 0.9604], ["O", 0.1912, 0.1914, 0.6841], ["O", 0.8501, 0.9215, 0.8749], ["O", 0.8477, 0.7627, 0.7206], ["B", 0.2772, 0.0143, 0.6405], ["O", 0.1976, 0.5862, 0.7476], ["O", 0.1541, 0.346, 0.9586], ["B", 0.3877, 0.9317, 0.918], ["O", 0.7755, 0.7765, 0.9287], ["Hf", 0.0202, 0.2879, 0.8185], ["O", 0.5753, 0.0427, 0.7876], ["O", 0.5897, 0.9172, 0.6691], ["O", 0.1583, 0.6843, 0.7887], ["O", 0.6681, 0.3742, 0.6299], ["O", 0.8966, 0.1551, 0.627], ["B", 0.1557, 0.1299, 0.8879], ["O", 0.838, 0.0227, 0.6694], ["O", 0.7393, 0.4365, 0.8241], ["O", 0.2921, 0.3955, 0.7314], ["O", 0.4498, 0.3963, 0.8209], ["B", 0.6209, 0.533, 0.8941], ["O", 0.7602, 0.2443, 0.809], ["O", 0.3366, 0.4784, 0.6652], ["O", 0.6214, 0.641, 0.8816], ["O", 0.4979, 0.6894, 0.9279], ["O", 0.2384, 0.912, 0.705], ["B", 0.0311, 0.7317, 0.8886], ["O", 0.9075, 0.8231, 0.673], ["O", 0.2779, 0.8239, 0.7484], ["O", 0.6612, 0.8741, 0.6266], ["O", 0.6063, 0.1972, 0.6638], ["B", 0.4723, 0.0874, 0.8758], ["O", 0.6347, 0.3632, 0.7277], ["O", 0.9098, 0.0871, 0.8117], ["O", 0.481, 0.4862, 0.6297], ["Hf", 0.3437, 0.2828, 0.6595], ["O", 0.5066, 0.8243, 0.8812], ["B", 0.1517, 0.7775, 0.935], ["B", 0.4015, 0.3285, 0.9503], ["B", 0.61, 0.1365, 0.6886], ["O", 0.3823, 0.6425, 0.6284], ["B", 0.9817, 0.8171, 0.7298], ["O", 0.6107, 0.8491, 0.9657], ["O", 0.9898, 0.4814, 0.9626], ["O", 0.9448, 0.9649, 0.6313], ["B", 0.4985, 0.7443, 0.9534], ["Hf", 0.1144, 0.3863, 0.7427], ["O", 0.082, 0.1703, 0.7475], ["B", 0.8178, 0.7955, 0.695], ["Hf", 0.3069, 0.7093, 0.881], ["O", 0.4396, 0.1058, 0.8494], ["O", 0.0491, 0.3526, 0.7816], ["O", 0.2045, 0.3148, 0.8291], ["O", 0.2835, 0.1531, 0.8229], ["Hf", 0.1093, 0.7165, 0.8259], ["O", 0.4112, 0.2076, 0.7484], ["O", 0.1887, 0.3265, 0.6315], ["Hf", 0.6786, 0.8282, 0.8988], ["B", 0.357, 0.9983, 0.6913], ["B", 0.9828, 0.4277, 0.6537], ["O", 0.9718, 0.4805, 0.6293], ["O", 0.5938, 0.173, 0.8896], ["B", 0.5752, 0.9136, 0.64], ["B", 0.9218, 0.3555, 0.9509], ["B", 0.8859, 0.0492, 0.6424], ["O", 0.1957, 0.8879, 0.6299], ["O", 0.31, 0.1419, 0.6266], ["B", 0.1996, 0.4164, 0.653], ["O", 0.4499, 0.4545, 0.9641], ["B", 0.5277, 0.5398, 0.822], ["B", 0.5911, 0.3743, 0.7017], ["O", 0.9838, 0.0365, 0.9614], ["O", 0.6774, 0.4284, 0.6787], ["B", 0.0026, 0.0313, 0.7527], ["O", 0.2459, 0.53, 0.8997], ["O", 0.4922, 0.9561, 0.6279], ["O", 0.8546, 0.7144, 0.6287], ["O", 0.8886, 0.9642, 0.7689], ["B", 0.4052, 0.7007, 0.8226], ["O", 0.6575, 0.2782, 0.9584], ["O", 0.4857, 0.044, 0.7017], ["O", 0.9508, 0.4228, 0.8326], ["O", 0.1578, 0.8208, 0.9612], ["O", 0.8639, 0.2207, 0.9653], ["B", 0.7583, 0.651, 0.9362], ["B", 0.412, 0.5509, 0.6401], ["O", 0.7902, 0.6189, 0.9619], ["B", 0.5524, 0.2737, 0.7497], ["O", 0.1118, 0.6986, 0.8719], ["B", 0.3138, 0.2905, 0.8248], ["B", 0.7762, 0.5752, 0.8216], ["O", 0.0942, 0.9977, 0.8777], ["B", 0.8183, 0.3745, 0.8223], ["O", 0.1104, 0.4494, 0.6634], ["O", 0.3749, 0.3551, 0.9221], ["O", 0.8715, 0.3548, 0.6711], ["Hf", 0.6774, 0.1724, 0.9264], ["B", 0.6654, 0.3372, 0.657], ["Hf", 0.3085, 0.4979, 0.935], ["B", 0.6515, 0.1839, 0.7894], ["O", 0.5261, 0.3988, 0.8833], ["O", 0.4868, 0.0011, 0.9368], ["O", 0.9029, 0.3209, 0.9229], ["O", 0.3709, 0.9688, 0.891], ["O", 0.6892, 0.9092, 0.7948], ["B", 0.86, 0.2868, 0.6966], ["O", 0.0402, 0.735, 0.9176], ["B", 0.1956, 0.8283, 0.7285]]}, "definitions": "The barrier for holes is the channel's valence edge less the insulator's, and that for electrons is the insulator's conduction edge less the channel's. By our own rule, the glass's valence edge passes over one filled level for every 20 anions, which in oxides usually puts it 0.2 to 0.7 eV under the highest, and with nitrogen can put it further. Its conduction edge passes over up to as many empty levels that are spread over fewer than ten atoms.", "run_times": ["r²SCAN and HSE06 on the channel's crystal (4 atoms): 11 s on 16 vCPUs (Intel Xeon).", "melt, quench and vibrations of the glass with PET-MAD, 6 runs (117 atoms): 2,475 to 3,810 s each on 4 vCPUs (AMD EPYC).", "r²SCAN relaxation of the glass in the DFT code, 6 runs (117 atoms): 193 to 796 s each on 16 vCPUs (AMD EPYC).", "levels of the glass in the DFT code, once with HSE06 and twice with dielectric-dependent PBE0, 6 runs (117 atoms): 282 to 565 s each on 16 vCPUs (AMD EPYC, Intel Xeon).", "melt and quench of the insulator on the channel with PET-MAD, 10 runs (307 atoms): 824 to 2,450 s each on 16 vCPUs (AMD EPYC, Intel Xeon).", "r²SCAN relaxation of the stack in the DFT code, 10 runs (397 atoms): 597 to 1,536 s each on 16 vCPUs (Intel Xeon)."]}